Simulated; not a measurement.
{"formula": "Nb5Bi4", "space_group": "I4/m", "property": "optical response and colour of a metal", "method": {"name": "r²SCAN", "program": "dft", "known_error": "In our tests on 21 metals, its reflectance near 633 nm missed the measured one by 4 percentage points in the median, but by 19 to 28 in copper, TiN and AuAl₂, and in an earlier test by 38 in VN."}, "notes": ["The spectrum is that of independent particles, without local fields or spin–orbit coupling. The free electrons' damping isn't calculated, but taken as 0.1 eV. The transitions between bands are smeared by 0.1 eV, and their lifetimes, which would smooth peaks and dips, are left out.", "A reflectance is a flat surface's at normal incidence, and the colour is that of its mirror reflection in daylight. They and ε are means over polarisations. The film is free-standing and has that mean ε, and the sunlight is AM1.5G. The sphere is far smaller than the wavelength, and a value for a range is a mean over photon energy.", "The lowest plasmon is taken as the first energy at which ε₁ rises through zero with an ε₂ under 2, or under 5 if that zero is sharp. The strongest peak of energy loss can lie far higher. Over 8 eV ε₁ often grazes zero, so the plasmon can be many eV wide, and another zero could have counted. Its energy hasn't been tested against measurement."], "values": {"unscreened_plasma_energy_of_free_electrons_eV": 2.52, "polarisation_of_plasmon_and_onset": "none, as they are those of the mean ε", "lowest_plasmon_eV": 18.21, "interband_onset_eV": null, "reflectance_percent": {"450 nm": 47, "550 nm": 49, "633 nm": 52, "650 nm": 53}, "permittivity_at_633_nm": {"ε1": 3.2, "ε2": 21}, "interband_ε2": {"0.5 eV": 43, "0.75 eV": 40, "1 eV": 40, "1.25 eV": 34, "1.5 eV": 27, "2 eV": 21, "3 eV": 18, "5 eV": 12}, "colour_CIELAB": {"L*": 76, "a*": 2, "b*": 2, "C*": 3}, "sunlight_absorbed_by_an_opaque_piece_percent": 45, "daylight_through_a_10_nm_film_percent": 24, "width_of_hyperbolic_range_eV": 0.0, "absorption_of_a_small_sphere_in_water_um2_per_um3": {"400 to 700 nm": 12, "700 to 1350 nm": 4.4}, "mean_interband_ε2_from_800_to_2500_nm": 37}, "structure": {"cell": {"a": 10.603, "c": 3.673}, "sites": [["Nb", "2a", 0, 0, 0], ["Nb", "8h", 0.3178, 0.3798, 0], ["Bi", "8h", 0.0575, 0.2948, 0]], "relaxed_in": "r²SCAN", "starting_structure": "a calculated one from the Alexandria database"}, "ground_state": {"method": "r²SCAN", "program": "dft", "energy_above_hull_meV_per_atom": 20, "magnetic_order": "none"}, "notes_on_the_results": {"notes": ["The mean ε₁ first rises through zero at 0.36 eV, but with an ε₂ of 63 that is too damped to count as a plasmon. The lowest zero that is sharp, or has little loss, is the plasmon at 18.21 eV.", "The mean ε₂ of the transitions between bands is already over 1 at 0.3 eV, the lowest energy that is looked at, so no onset is given. A clear window, in which it stays under 1 just above the plasmon, is looked for only where the plasmon lies under 5 eV.", "At 633 nm, depending on the polarisation, it reflects 52% across c and 54% along c, a contrast of 3 points by the unrounded values.", "The absorption of a small sphere of it in water has no strong, clear peak between 0.5 and 5 eV, but rises to 42 μm² per μm³ by 5 eV. The sphere's plasmon needs ε₁ near −3.5 and a small ε₂.", "From 1.38 eV to 1.86 eV, ε₁ is negative for one polarisation and positive for another, and that is the widest of several such stretches. But to count as hyperbolic it has to be larger in size than ε₂ in both, and no such range is 0.05 eV wide. Within that stretch it comes nearest at 1.48 eV, where ε is 7.0 + 24i across c and −5.8 + 35i along c."]}, "run_times": {"this_property": ["r²SCAN single point with independent-particle optics (9 atoms, 324 k-points, 162-point k-mesh for the optics, 148 bands, k·p interpolation between the k-points): 72 s on 4 vCPUs (AMD EPYC)."]}}